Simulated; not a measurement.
{"formula": "C24H16Cd2N14O6", "space_group": "P-1", "property": "effective masses", "method": {"name": "r²SCAN+rVV10 without spin–orbit coupling or phonons, as the bare bands' conductivity masses, averaged over each edge's carriers at 300 K", "program": "The DFT code and BoltzTraP2 26.3.1"}, "notes": ["A carrier's mass is the harmonic mean over directions.", "The distance to the next band is the least at one k-point, among the states within 0.1 eV of the edge.", "A density-of-states mass gives the effective density of states at 300 K, and can lie under the conductivity mass where a band isn't parabolic.", "Values are capped at 50 mₑ. A heavier mass is only rough, and the interpolation's noise can make it far too light.", "Coordinates of k are in the reciprocal axes of the conventional cell.", "The remaining notes are on the crystal's structure and ground state.", "r²SCAN makes azides too stable beside N₂. So an azide can seem stable though the real one would release energy by giving off N₂.", "The gap in r²SCAN+rVV10 is typically 20 to 30% too narrow, by our tests."], "caution": "Some of these results are doubtful; see the notes after them.", "values": {"electron_mass_mₑ": 13, "electron_masses_by_direction_mₑ": {"at 5° from c": 6.5, "at 7° from a": 16, "at 5° from the normal to the ac plane": "over 50"}, "electron_density_of_states_mass_mₑ": 11, "effective_density_of_conduction_states_at_300_K_per_cm3": 9.7e+20, "conduction_bottom_at": "zone-boundary point k = (0.5, 0, 0)", "distance_to_the_next_conduction_band_eV": 0.01, "hole_mass_mₑ": 2.3, "hole_masses_by_direction_mₑ": {"along a": 0.8, "at 9° from c": 30, "at 8° from the normal to the ac plane": "over 50"}, "hole_density_of_states_mass_mₑ": 5.0, "effective_density_of_valence_states_at_300_K_per_cm3": 2.8e+20, "valence_top_at": "Γ", "distance_to_the_next_valence_band_eV": 0.04}, "structure": {"cell": {"a": 6.23, "b": 10.578, "c": 11.121, "alpha": 107.81, "beta": 95.4, "gamma": 107.08}, "sites": [["Cd", "2i", 0.1877, 0.3174, 0.1973], ["C", "2i", 0.0496, 0.5623, 0.1315], ["C", "2i", 0.0888, 0.3969, 0.9468], ["C", "2i", 0.1243, 0.6232, 0.2738], ["C", "2i", 0.1541, 0.7628, 0.3445], ["C", "2i", 0.1967, 0.2875, 0.9031], ["C", "2i", 0.2255, 0.8116, 0.4771], ["C", "2i", 0.2455, 0.585, 0.4583], ["C", "2i", 0.2698, 0.7212, 0.5355], ["C", "2i", 0.2866, 0.1055, 0.9435], ["C", "2i", 0.2897, 0.2669, 0.793], ["C", "2i", 0.3736, 0.0739, 0.8316], ["C", "2i", 0.3755, 0.1567, 0.7561], ["O", "2i", 0.2015, 0.2735, 0.3938], ["O", "2i", 0.2156, 0.1025, 0.2299], ["O", "2i", 0.2086, 0.0783, 0.4174], ["N", "2i", 0.1298, 0.4603, 0.074], ["N", "2i", 0.1744, 0.537, 0.3306], ["N", "2i", 0.2013, 0.21, 0.9789], ["N", "2i", 0.2179, 0.7606, 0.8555], ["N", "2i", 0.2081, 0.1495, 0.3485], ["N", "2i", 0.3149, 0.6813, 0.8172], ["N", "2i", 0.4111, 0.6015, 0.778], ["H", "2i", 0.1282, 0.8348, 0.2984], ["H", "2i", 0.2452, 0.9195, 0.5325], ["H", "2i", 0.2829, 0.5116, 0.4998], ["H", "2i", 0.2833, 0.0446, 1.0065], ["H", "2i", 0.2933, 0.3348, 0.7369], ["H", "2i", 0.3241, 0.7553, 0.6387], ["H", "2i", 0.4401, 0.9876, 0.8067], ["H", "2i", 0.4418, 0.1368, 0.6684]], "relaxed_in": "r²SCAN+rVV10", "starting_structure": "a measured one from the Crystallography Open Database"}, "ground_state": {"method": "r²SCAN+rVV10", "program": "dft", "energy_above_hull_meV_per_atom": 384, "magnetic_order": "none"}, "notes_on_the_results": {"notes": ["Electrons, whose edge lies at the zone-boundary point k = (0.5, 0, 0): 6.55 mₑ at 5° from c, 16.5 at 7° from a and 63 at 5° from the normal to the ac plane, with a harmonic mean of 13.1. Their density-of-states mass, with all bands and valleys, is 11.4 mₑ. At the edge's own wavevector, the next band lies 0.04 eV higher. Among the states within 0.1 eV of the edge, that vertical distance falls to about 0.01 eV.", "Holes, whose edge lies at Γ: 0.80 mₑ along a, 30.2 at 9° from c and 130 at 8° from the normal to the ac plane, with a harmonic mean of 2.32. Their density-of-states mass, with all bands and valleys, is 4.97 mₑ. At the edge's own wavevector, the next band lies 0.13 eV lower. Among the states within 0.1 eV of the edge, that vertical distance falls to about 0.04 eV.", "HSE06 puts the valence top at zone-boundary point k = (0, 0.5, 0), so the holes' masses may differ from these.", "The remaining notes are on the crystal's structure and ground state.", "Its volume ends 6% smaller than in the measured structure from which it began. The calculation leaves out thermal and zero-point expansion."], "on_the_method": {"known_error": "We have no test on bands as narrow as its electrons', whose masses depend strongly on the functional, and whose real carriers often hop as small polarons, while in our tests the holes' masses of nine semiconductors were 13% off HSE06's."}}, "run_times": {"this_property": ["r²SCAN+rVV10 single point with band energies, 6 runs (62 atoms, 16 k-points): from 11 s (bands at 2 k-points) to 2.2 min (bands at 320 k-points) on 16 vCPUs (AMD EPYC), summing to 6.2 min.", "BoltzTraP2, band interpolation and Boltzmann transport (62 atoms, 8 bands, 580 irreducible k-points): 6 s on 4 vCPUs (AMD EPYC).", "Together these used 1.7 vCPU-hours."]}}